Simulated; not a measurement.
{"conductor": "Al (fcc)", "boundary": "Σ31 (651)[-111] symmetric tilt boundary", "disorientation_deg": 17.9, "series": ["The resistance of grain boundaries in Al (fcc): symmetric tilt about [-111]", "The resistance of the Σ31 (651)[-111] symmetric tilt boundary in cubic conductors"], "method": "Landauer transmission at zero bias between two semi-infinite perfect crystals, from plane-wave PAW DFT in our DFT code, in r²SCAN, PBEsol and LAK (the meta-GGA of Lebeda, Aschebrock and Kümmel), all on one structure. The junction's potential comes from a slab of 198 atoms, with about 15 Å or more of each crystal, k-points that span 38 Å or more, a Gaussian smearing of 0.1 eV and no search for lower electronic states. Each crystal's potential comes from a bulk run of its own. The plane waves fade out smoothly around 300 eV in r²SCAN, 300 eV in PBEsol and 570 eV in LAK. The conductance per area, G, is averaged over the electrons' energies at 300 K, with the atoms at rest, and is summed over 748 inequivalent k-points in r²SCAN, which the program refined. With G₁ and G₂ the perfect crystals' ballistic conductances, the specific resistance is 1/G − (1/G₁ + 1/G₂)/2, a formula that takes the arriving electrons' directions to be randomised. 1 fΩ m² is 10⁻¹⁵ Ω m². In r²SCAN, PBEsol and LAK we left out the program's second self-consistent run, at 300 K and on refined k-points.", "structure_found_by": "The clean boundary is flat, ordered and at 0 K. 862 trials on interatomic potentials, ranked by the learned potential PET-MAD, proposed its forms. r²SCAN relaxed the best in a periodic bicrystal, whose boundaries are about 14 Å apart, and this is the lowest that ended soundly, or the simplest that ties with it. It was then set between two perfect crystals at r²SCAN's lattice, which were held at the offset of that bicrystal's grains, and r²SCAN relaxed the 21 Å between them again, in a slab with about 7 Å or more of each.", "tests": "On 15 ordered grain boundaries in 11 conductors, 25 Å of each crystal in the slab changed the resistance by at most 0.5%. Relaxing a region about 10 Å thicker around each of those boundaries changed its resistance by at most 2%. As a second code, SIESTA with TBtrans repeated 200 of our smaller ordered boundaries in PBEsol, on the same structures and by the same formula. Of those, 95 had a guest, and 183 were drawn at random. It gave no result on 2 more. Our DFT code's whole resistance differed from SIESTA's by a median 1.3%, and by at most 20%.", "lab_check": "This method missed its lab check. As a share of what measured polycrystals show for each boundary crossed, which is itself uncertain by up to twofold, the median resistance of clean coincidence boundaries was about 90% in Al, 20% in Cu and 20% in Ni. Against less certain measurements it was about 50% in Au and 80% in Mo. Aluminium's coherent twin resisted 9 times as much as in its one measurement, in each of two programs. Earlier studies by this method missed too, as real boundaries in bulk metals resisted more than the calculated ones.", "results": {"r²SCAN": {"specific_resistance_fOhm_m2": 0.326, "conductance_per_fOhm_m2": 0.9481, "perfect_crystal's_ballistic_conductance_per_fOhm_m2": 1.37, "percent_of_channels_reflected": 30.9, "program's_estimate_of_the_k_sum's_error_in_the_conductance_percent": 0.6}, "PBEsol": {"specific_resistance_fOhm_m2": 0.294, "conductance_per_fOhm_m2": 1.02, "perfect_crystal's_ballistic_conductance_per_fOhm_m2": 1.46, "percent_of_channels_reflected": 29.9, "program's_estimate_of_the_k_sum's_error_in_the_conductance_percent": 0.7}, "LAK": {"specific_resistance_fOhm_m2": 0.332, "conductance_per_fOhm_m2": 0.9291, "perfect_crystal's_ballistic_conductance_per_fOhm_m2": 1.34, "percent_of_channels_reflected": 30.8, "program's_estimate_of_the_k_sum's_error_in_the_conductance_percent": 0.6}}, "range_across_methods_as_percent_of_their_mean": 12.0, "resistivity_that_one_such_boundary_across_a_line_every_10_nm_would_add_uOhm_cm": {"r²SCAN": 3.26, "PBEsol": 2.94, "LAK": 3.32}, "copper_calculated_likewise": {"boundary": "Σ31 (651)[-111] symmetric tilt boundary", "specific_resistance_fOhm_m2": {"r²SCAN": 0.0933, "PBEsol": 0.0928, "LAK": 0.0949}, "this_boundary's_over_that": {"r²SCAN": 3.5, "PBEsol": 3.2, "LAK": 3.5}}, "the_boundary": {"about": "In r²SCAN, for the clean boundary in the periodic bicrystal. A bond joins atoms within 3.41 Å. An atom is disturbed if its neighbours lie, as a root mean square, over a tenth of the shortest bond from their places in either grain.", "lattice_constants_A": [3.995, 3.995, 3.995], "energy_J_m2": 0.545, "excess_volume_A3_per_A2": 0.33, "repeat's_area_A2": 62.8, "the_boundary's_plane_is": "a mirror", "disturbed_atoms_per_nm2": 28.7, "net_bonds_missing_per_nm2": 15.9, "shortest_distances_A": {"bicrystal": {"Al–Al": 2.57}, "bulk": {"Al–Al": 2.82}}}, "its_electrons": {"method": "r²SCAN", "percent_reflected_at_0.15_eV_below_the_Fermi_level_at_it_and_0.15_eV_above": [30, 31, 31]}, "structure": {"repeat_in_the_plane_A": [[6.9189, 0.0, 0.0], [-2.3063, 9.08, 0.0]], "lower_crystal": {"fills_the_heights_below_A": 3.972, "vectors_A": [[-6.9189, 0.0, 0.0], [2.3063, -9.08, 0.0], [-2.3063, 1.611, 0.2537]], "atoms_A": [["Al", 2.306, 4.54, 7.143]]}, "atoms_between_A": [["Al", 4.612, 3.358, 4.11], ["Al", 2.308, 4.969, 4.365], ["Al", 0.003, 6.58, 4.604], ["Al", 4.62, 8.196, 4.861], ["Al", 4.626, 0.723, 5.13], ["Al", 2.315, 2.331, 5.383], ["Al", 0.007, 3.935, 5.629], ["Al", 4.62, 5.547, 5.872], ["Al", 2.315, 7.165, 6.118], ["Al", 0.024, 8.782, 6.368], ["Al", 0.019, 1.306, 6.657], ["Al", 4.625, 2.907, 6.912], ["Al", 2.315, 4.52, 7.145], ["Al", 0.006, 6.125, 7.368], ["Al", 4.628, 7.753, 7.616], ["Al", 4.649, 0.284, 7.939], ["Al", 2.327, 1.889, 8.191], ["Al", 0.014, 3.474, 8.432], ["Al", 4.615, 5.09, 8.657], ["Al", 2.306, 6.723, 8.874], ["Al", 0.03, 8.353, 9.097], ["Al", 0.038, 0.865, 9.494], ["Al", 4.632, 2.451, 9.738], ["Al", 2.314, 4.06, 9.963], ["Al", -0.005, 5.66, 10.133], ["Al", 4.612, 7.316, 10.341], ["Al", 2.378, 8.948, 10.812], ["Al", 2.36, 1.464, 11.063], ["Al", 0.008, 3.025, 11.287], ["Al", 4.608, 4.624, 11.461], ["Al", 2.294, 6.289, 11.603], ["Al", 0.004, 7.912, 11.736], ["Al", 0.111, 0.505, 12.457], ["Al", 4.644, 2.016, 12.706], ["Al", 2.318, 3.639, 12.834], ["Al", 0.009, 5.256, 12.895], ["Al", 4.596, 6.928, 12.982], ["Al", 0.076, 7.624, 14.286], ["Al", 2.325, 6.021, 14.286], ["Al", 4.639, 4.375, 14.286], ["Al", 0.016, 2.719, 14.286], ["Al", 2.395, 1.213, 14.286], ["Al", 2.683, 8.768, 14.286], ["Al", 4.596, 6.928, 15.589], ["Al", 0.009, 5.256, 15.676], ["Al", 2.318, 3.639, 15.737], ["Al", 4.644, 2.016, 15.865], ["Al", 0.111, 0.505, 16.114], ["Al", 0.004, 7.912, 16.835], ["Al", 2.294, 6.289, 16.968], ["Al", 4.608, 4.624, 17.11], ["Al", 0.008, 3.025, 17.284], ["Al", 2.36, 1.464, 17.508], ["Al", 2.378, 8.948, 17.76], ["Al", 4.612, 7.316, 18.23], ["Al", -0.005, 5.66, 18.438], ["Al", 2.314, 4.06, 18.608], ["Al", 4.632, 2.451, 18.833], ["Al", 0.038, 0.865, 19.077], ["Al", 0.03, 8.353, 19.474], ["Al", 2.306, 6.723, 19.697], ["Al", 4.615, 5.09, 19.914], ["Al", 0.014, 3.474, 20.139], ["Al", 2.327, 1.889, 20.381], ["Al", 4.649, 0.284, 20.632], ["Al", 4.628, 7.753, 20.955], ["Al", 0.006, 6.125, 21.203], ["Al", 2.315, 4.52, 21.426], ["Al", 4.625, 2.907, 21.66], ["Al", 0.019, 1.306, 21.914], ["Al", 0.024, 8.782, 22.203], ["Al", 2.315, 7.165, 22.453], ["Al", 4.62, 5.547, 22.699], ["Al", 0.007, 3.935, 22.943], ["Al", 2.315, 2.331, 23.188], ["Al", 4.626, 0.723, 23.441], ["Al", 4.62, 8.196, 23.711], ["Al", 0.003, 6.58, 23.967], ["Al", 2.308, 4.969, 24.206], ["Al", 4.612, 3.358, 24.461]], "upper_crystal": {"fills_the_heights_above_A": 24.599, "vectors_A": [[6.9189, 0.0, 0.0], [-2.3063, 9.08, 0.0], [2.3063, -1.611, 0.2537]], "atoms_A": [["Al", 2.306, 4.54, 21.428]]}}, "run_times": ["r²SCAN relaxation between two leads, in our DFT code (136 atoms): 78 s on 32 vCPUs (AMD EPYC 9755).", "r²SCAN transmission in our DFT code (198 atoms): 1,048 s on 32 vCPUs (AMD EPYC).", "PBEsol transmission in our DFT code (198 atoms): 748 s on 32 vCPUs (AMD EPYC).", "LAK transmission in our DFT code (198 atoms): 1,868 s on 32 vCPUs (AMD EPYC)."]}